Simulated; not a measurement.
{"formula": "Al", "space_group": "Fm-3m", "property": "dilute substitutional solute", "of": {"solute": "Ga"}, "method": {"name": "r²SCAN supercell, relaxed in a fixed cell and corrected for its strain", "program": "dft", "known_error": "In pure non-magnetic metals, plain r²SCAN missed 22 measured heats of solution by 0.13 eV on average and up to 0.5, 32 changes of volume by 0.6 Å³ and up to 3.8, with transition metals' the worst, and 18 bindings with a vacancy by 0.07 eV and up to 0.2, and all three heats at saturation were 0.3 to 0.7 eV too high."}, "notes": ["One atom of Ga took the place of one of Al in a supercell of 48 atoms that repeats every 9.8 Å, and the atoms were relaxed in the fixed cell.", "No site between the atoms was calculated. Each relaxation kept its starting symmetry, so a lower form with less would have been missed. Zero-point motion and the entropy of vibrations are left out."], "caution": "The crystal's structure or ground state is in some doubt; see the notes after the results.", "structure": {"cell": {"a": 3.993}, "sites": [["Al", "4a", 0, 0, 0]], "relaxed_in": "r²SCAN", "starting_structure": "a measured one from the Crystallography Open Database"}, "values": {"replaces": "Al", "heat_of_solution_from_its_element_eV": 0.21, "heat_of_solution_at_saturation_eV": 0.21, "change_of_volume_Å3_per_solute_atom": 0.8, "strongest_binding_with_a_neighbouring_vacancy_eV": 0.11}, "ground_state": {"method": "r²SCAN", "program": "dft", "energy_above_hull_meV_per_atom": 0, "magnetic_order": "none"}, "notes_on_the_results": {"notes": ["Its heat of solution is 0.21 eV, counted from α-Ga (space group Cmce). None of the compounds of Ga that were calculated would form first, so the heat at saturation is the same. The higher that is, the less dissolves.", "Relaxing moves the nearest atoms: 12 Al by 0.01 Å outwards on average. By the cell's stress and the host's bulk modulus, each atom of Ga would swell the crystal by 0.8 Å³, or 5% of a mean atom's volume. No moment was put on the solute.", "Its binding energy with a vacancy of Al at 2.82 Å is 0.11 eV, so they attract. There the Ga moves 0.08 Å towards the empty site. That is counted from the solute and the vacancy in cells of their own, with every cell corrected for its strain.", "The remaining notes are on the crystal's structure and ground state.", "Learned potentials relaxed some other structures of this formula and put them higher, and DFT didn't calculate them, so one may still be lower."]}, "run_times": {"this_property": ["Choice of a supercell: 5 s on 16 vCPUs (Intel Xeon).", "r²SCAN single point, 3 runs (1 atom, 10,080 k-points): 21 to 46 s each on 4 vCPUs (Intel Xeon), summing to 1.8 min.", "r²SCAN single point, 3 runs (210 k-points): from 46 s (48 atoms) to 90 s (47 atoms) on 16 vCPUs, summing to 3.4 min.", "r²SCAN relaxation in a fixed cell, 6 runs (3×3×3 k-mesh): from 11 s (48 atoms, 3 steps) to 22 s (47 atoms, 4 steps) on 16 vCPUs, summing to 90 s.", "Together these used 86 vCPU-minutes.", "Its runs, timed or not, include those on the perfect crystal, but not any shared ones behind its elements' energies and its competing phases."]}}